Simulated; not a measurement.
{"material": "amorphous SiO₂/largely crystalline HfO₂ with an oxide layer of 75% Ga and 25% Sn", "family": "dipole layers between amorphous silica and largely crystalline hafnia", "design": {"dopant": "Ga", "codopant": "Sn", "share": 25}, "added_cations_1e14_per_cm2": {"Ga": 5.44, "Sn": 1.81}, "method": "Learned potentials made this structure. NEP89 quenched the two films, and PET-MAD relaxed them, and then, with every mass set to 25 u, melted the middle of the stack at 5000 K, held it at 3200 K for 4.5 ps, cooled it to 1400 K in 9 ps and then to 100 K, and relaxed it. r²SCAN at 500 eV (PAW, Γ point, dipole correction) then relaxed it for up to 12 steps, towards 0.12 eV/Å. Atoms tagged 0 stayed where the potentials put them, and those tagged 2 moved as one body. The undoped stacks' and crystalline oxides' values were calculated beforehand in the DFT code, with the same PAW files. A threshold shift is the vacuum step of a blank, which is the same stack with a layer of HfO₂, less this stack's.", "check_against_measurements": "This method missed its check: for six elements, differences between mean shifts were 0.32 V off, where 0.25 was allowed and predicting no change gives 0.44. That supports a large change's direction, and not its size. The other quantities are unchecked. No measured shift was compared for Ga. No measured shift was compared for Sn.", "limits": "There is no silicon channel, gate metal or fixed charge, and the layer was put at the interface by hand. The potentials have no explicit long-range electrostatics. PET-MAD's energies favour large dipoles more than r²SCAN's do, so it probably exaggerates differences between layers. The slab's free faces can set its gap. The melt's height is fixed by an assumed volume for each oxide, which the added thickness mostly repeats.", "note": "This is one small glass. Its step scatters from glass to glass by 0.6 to 1.2 V, depending on the layer, so only the mean of many is a prediction. A state's shares are as the DFT code divides it among the atoms, and another division would give other shares.", "zero_of_the_shifts": "The blank only adds HfO₂ to HfO₂, which should shift nothing, yet its vacuum step lies 0.26 ± 0.05 V from that of the stack with no layer, for an unknown cause. So the zero of these shifts is unsure by about that much, and those from the blank were mostly more negative than the measured ones.", "threshold_shift_of_all_cells_V": {"mean": 0.078, "standard_error": 0.067, "cells": 119, "mean_from_the_stack_with_no_layer": 0.344}, "r2SCAN": {"vacuum_step_hafnia_less_silica_eV": -1.212, "slab_gap_eV": 3.209, "highest_filled_state_shares": {"O": 0.95, "Si": 0.0, "Hf": 0.05, "Ga": 0.0, "Sn": 0.0}, "lowest_empty_state_shares": {"O": 0.56, "Si": 0.02, "Hf": 0.09, "Ga": 0.07, "Sn": 0.27}, "threshold_shift_V": -0.338, "largest_force_left_eV_per_angstrom": 0.106, "dopants": {"Ga": {"effective_coordination_number": 4.01, "oxygen_bond_angstrom": 1.873, "share_of_its_oxygens_on_Si": 0.61, "share_of_its_oxygens_on_Hf": 0.52}, "Sn": {"effective_coordination_number": 4.65, "oxygen_bond_angstrom": 2.027, "share_of_its_oxygens_on_Si": 0.3, "share_of_its_oxygens_on_Hf": 0.6}}, "Si_O_Si_bridges": 39, "oxygens_on_one_Si": 18, "O_O_bonds": 0}, "structure_from_the_learned_potentials": {"cell_angstrom": [10.5, 10.5, 29.0], "elements": "O O Si O O O O O O O Si O O O Si Si O O Si Si O O Si Si O O Si O Si Si O Si Si Si Si Si O Si Si O Si O Si O O O O O Si O O O O O O Si O O O O O O O Si O O Si O O O O O Hf O O Hf O O O O O Hf Hf Hf O Hf O O O O Hf O O O Hf O O Hf Hf O O O O O O O Hf O O O Hf Hf Hf O O O O O O O O Hf O O O Hf Hf Hf O Hf O Hf O O Hf O O O O Hf Hf Hf O O Ga O Ga Ga O O O O O Sn Ga Sn Ga O O Ga O O O O O", "tags": "010111010010110100001001011111000111000000000101000011110111110111111000211212212211112222212211112211211212211121122121221121121222211211221221111111111111111111111", "positions_angstrom": [[8.918, 8.432, 8.509], [10.333, 2.899, 10.606], [9.775, 1.052, 7.275], [8.089, 10.153, 10.263], [8.106, 7.693, 10.871], [5.79, 0.554, 11.179], [4.837, 8.443, 8.107], [1.626, 6.432, 14.106], [6.283, 1.078, 8.722], [0.777, 1.049, 6.688], [3.52, 9.013, 13.109], [5.702, 6.305, 5.678], [0.004, 8.779, 10.541], [4.959, 6.806, 10.11], [7.134, 6.383, 6.55], [2.481, 5.142, 11.303], [3.78, 4.45, 5.423], [2.109, 9.531, 5.563], [1.842, 8.138, 6.404], [5.511, 2.351, 8.077], [8.036, 9.793, 15.801], [2.535, 3.349, 7.377], [4.111, 5.93, 6.074], [8.805, 3.405, 10.578], [6.579, 3.515, 7.854], [1.991, 6.606, 10.977], [0.454, 1.501, 10.14], [4.839, 3.459, 15.919], [7.805, 7.305, 12.403], [8.974, 8.792, 10.059], [4.159, 5.885, 7.698], [8.142, 3.76, 7.576], [2.794, 3.078, 8.946], [0.113, 0.503, 13.168], [3.322, 2.924, 15.974], [1.409, 4.813, 14.094], [8.94, 2.442, 6.976], [2.239, 0.499, 6.261], [9.228, 8.556, 6.918], [8.087, 7.658, 6.149], [5.133, 6.892, 8.541], [8.111, 5.044, 6.551], [3.501, 2.99, 6.112], [4.367, 2.756, 9.146], [4.866, 2.257, 6.603], [0.624, 0.69, 11.596], [2.849, 6.98, 5.755], [6.832, 4.247, 14.05], [3.508, 9.333, 8.436], [3.264, 0.193, 7.542], [6.653, 6.576, 8.093], [2.259, 8.384, 7.973], [6.538, 6.224, 12.19], [4.126, 5.21, 11.857], [1.055, 10.27, 14.39], [5.383, 1.011, 12.676], [0.204, 7.961, 6.461], [2.45, 4.289, 9.951], [7.726, 2.199, 10.619], [4.417, 7.834, 12.479], [4.153, 10.475, 13.007], [2.333, 4.006, 15.162], [8.663, 4.085, 9.087], [7.004, 0.831, 10.167], [3.161, 9.417, 10.019], [8.633, 4.143, 12.018], [5.054, 6.601, 11.682], [1.894, 1.81, 9.469], [10.171, 0.347, 17.919], [9.102, 10.183, 6.666], [2.8, 1.732, 5.33], [9.939, 0.973, 8.895], [10.254, 8.117, 23.243], [6.624, 8.157, 18.261], [8.527, 5.167, 20.025], [6.754, 2.869, 23.246], [1.434, 5.356, 19.993], [1.507, 4.162, 23.617], [3.254, 1.394, 21.856], [1.37, 8.26, 19.406], [10.252, 9.368, 21.66], [3.254, 2.868, 23.244], [6.756, 3.881, 19.604], [10.218, 9.474, 19.467], [9.509, 9.762, 13.198], [0.266, 8.022, 13.814], [8.504, 1.723, 23.67], [3.254, 6.644, 21.858], [6.755, 6.644, 21.857], [8.502, 9.412, 23.618], [8.504, 5.531, 22.145], [8.362, 2.8, 19.064], [10.255, 6.646, 21.854], [1.503, 1.721, 23.668], [1.35, 1.572, 18.265], [10.077, 7.634, 15.653], [2.533, 10.345, 17.513], [10.226, 4.189, 19.396], [3.254, 8.118, 23.245], [5.003, 1.722, 23.669], [1.464, 0.245, 19.948], [1.733, 4.371, 12.554], [10.253, 1.395, 21.857], [5.191, 6.728, 16.423], [3.474, 5.331, 18.198], [5.004, 6.972, 23.67], [5.246, 6.564, 18.439], [6.753, 9.367, 21.661], [10.253, 4.119, 21.663], [9.26, 8.192, 18.385], [6.73, 9.876, 19.348], [8.648, 1.705, 17.397], [6.755, 8.116, 23.245], [3.78, 7.803, 18.904], [9.28, 6.97, 13.055], [5.0, 4.162, 23.618], [8.5, 4.164, 23.62], [5.153, 5.391, 20.098], [6.754, 1.394, 21.858], [4.882, 10.385, 19.926], [8.506, 6.971, 23.67], [5.004, 0.281, 22.145], [8.514, 10.426, 20.094], [10.434, 2.874, 17.726], [3.254, 4.118, 21.66], [3.376, 3.831, 19.529], [6.145, 4.979, 15.855], [1.502, 0.282, 22.142], [5.054, 2.822, 19.577], [5.004, 5.532, 22.145], [5.003, 9.412, 23.618], [8.502, 0.283, 22.145], [6.753, 4.117, 21.662], [0.117, 5.546, 17.766], [3.083, 9.539, 19.422], [1.502, 9.412, 23.616], [3.139, 1.489, 15.285], [8.019, 6.15, 16.131], [3.254, 9.366, 21.66], [10.254, 2.868, 23.246], [1.866, 6.606, 18.353], [1.503, 5.532, 22.145], [1.502, 6.971, 23.67], [6.715, 0.886, 13.618], [5.086, 4.159, 13.286], [2.868, 2.774, 17.553], [7.745, 9.934, 13.993], [9.876, 5.783, 16.102], [7.085, 8.39, 13.351], [7.032, 0.658, 17.96], [9.943, 1.861, 13.69], [1.534, 2.861, 19.758], [6.413, 4.883, 17.886], [8.215, 8.095, 16.742], [1.77, 8.406, 10.68], [8.658, 3.361, 13.892], [2.55, 10.319, 15.611], [8.264, 2.881, 15.823], [10.305, 4.633, 14.631], [3.594, 6.878, 15.351], [3.426, 8.776, 14.764], [1.992, 8.777, 12.558], [4.783, 2.51, 12.724], [2.27, 7.116, 16.537], [4.628, 5.585, 14.4]]}, "structure_after_r2SCAN": {"cell_angstrom": [10.5, 10.5, 29.0], "elements": "O O Si O O O O O O O Si O O O Si Si O O Si Si O O Si Si O O Si O Si Si O Si Si Si Si Si O Si Si O Si O Si O O O O O Si O O O O O O Si O O O O O O O Si O O Si O O O O O Hf O O Hf O O O O O Hf Hf Hf O Hf O O O O Hf O O O Hf O O Hf Hf O O O O O O O Hf O O O Hf Hf Hf O O O O O O O O Hf O O O Hf Hf Hf O Hf O Hf O O Hf O O O O Hf Hf Hf O O Ga O Ga Ga O O O O O Sn Ga Sn Ga O O Ga O O O O O", "tags": "010111010010110100001001011111000111000000000101000011110111110111111000211212212211112222212211112211211212211121122121221121121222211211221221111111111111111111111", "positions_angstrom": [[8.918, 8.432, 8.509], [10.291, 2.953, 10.602], [9.775, 1.052, 7.275], [8.092, 10.221, 10.222], [7.855, 7.8, 10.802], [5.744, 0.543, 11.127], [4.837, 8.443, 8.107], [1.322, 6.603, 13.916], [6.283, 1.078, 8.722], [0.777, 1.049, 6.688], [3.373, 9.156, 12.959], [5.702, 6.305, 5.678], [-0.141, 8.718, 10.67], [4.897, 6.791, 10.092], [7.134, 6.383, 6.55], [2.342, 5.222, 11.183], [3.78, 4.45, 5.423], [2.109, 9.531, 5.563], [1.842, 8.138, 6.404], [5.511, 2.351, 8.077], [7.826, 10.112, 15.674], [2.535, 3.349, 7.377], [4.111, 5.93, 6.074], [8.758, 3.441, 10.567], [6.579, 3.515, 7.854], [1.902, 6.677, 10.785], [0.419, 1.564, 10.116], [4.524, 3.611, 15.423], [7.57, 7.468, 12.354], [8.872, 8.806, 10.056], [4.159, 5.885, 7.698], [8.142, 3.76, 7.576], [2.794, 3.078, 8.946], [-0.117, 0.653, 13.065], [3.003, 3.11, 15.693], [1.082, 4.992, 13.89], [8.94, 2.442, 6.976], [2.239, 0.499, 6.261], [9.228, 8.556, 6.918], [8.087, 7.658, 6.149], [5.133, 6.892, 8.541], [8.111, 5.044, 6.551], [3.501, 2.99, 6.112], [4.367, 2.756, 9.146], [4.866, 2.257, 6.603], [0.521, 0.745, 11.55], [2.849, 6.98, 5.755], [6.54, 4.392, 13.883], [3.508, 9.333, 8.436], [3.264, 0.193, 7.542], [6.653, 6.576, 8.093], [2.259, 8.384, 7.973], [6.358, 6.362, 12.223], [3.928, 5.275, 11.817], [0.785, 10.362, 14.249], [5.211, 1.149, 12.528], [0.204, 7.961, 6.461], [2.39, 4.324, 9.866], [7.689, 2.225, 10.654], [4.245, 7.951, 12.361], [3.995, 10.616, 12.864], [1.998, 4.211, 14.97], [8.663, 4.085, 9.087], [6.983, 0.861, 10.164], [3.101, 9.464, 9.997], [8.515, 4.275, 11.926], [4.877, 6.646, 11.676], [1.879, 1.832, 9.481], [9.884, 0.577, 17.626], [9.102, 10.183, 6.666], [2.8, 1.732, 5.33], [9.939, 0.973, 8.895], [9.882, 8.435, 22.932], [6.318, 8.437, 17.992], [8.158, 5.454, 19.702], [6.381, 3.187, 22.935], [1.081, 5.647, 19.694], [1.134, 4.481, 23.307], [2.881, 1.712, 21.545], [1.042, 8.548, 19.151], [9.88, 9.687, 21.349], [2.882, 3.186, 22.933], [6.409, 4.132, 19.313], [9.885, 9.748, 19.193], [9.246, 9.95, 13.038], [0.041, 8.228, 13.599], [8.132, 2.042, 23.359], [2.881, 6.963, 21.547], [6.383, 6.962, 21.547], [8.13, 9.73, 23.307], [8.132, 5.85, 21.834], [8.03, 3.057, 18.812], [9.882, 6.965, 21.543], [1.13, 2.04, 23.357], [1.036, 1.857, 17.975], [9.767, 7.891, 15.439], [2.244, 10.605, 17.279], [9.858, 4.46, 19.091], [2.882, 8.436, 22.934], [4.631, 2.04, 23.358], [1.114, 0.543, 19.658], [1.47, 4.515, 12.386], [9.881, 1.713, 21.546], [4.901, 7.041, 16.167], [3.118, 5.632, 17.873], [4.632, 7.29, 23.359], [4.909, 6.869, 18.166], [6.381, 9.686, 21.35], [9.881, 4.437, 21.352], [8.958, 8.403, 18.168], [6.36, 10.17, 19.063], [8.318, 1.876, 17.177], [6.383, 8.435, 22.934], [3.451, 8.086, 18.636], [9.046, 7.118, 12.958], [4.627, 4.481, 23.307], [8.128, 4.482, 23.309], [4.786, 5.677, 19.792], [6.382, 1.713, 21.547], [4.527, 10.687, 19.648], [8.134, 7.29, 23.359], [4.631, 0.6, 21.834], [8.157, 10.724, 19.765], [10.093, 3.116, 17.455], [2.881, 4.436, 21.349], [3.032, 4.143, 19.229], [5.858, 5.294, 15.601], [1.13, 0.6, 21.832], [4.693, 3.114, 19.316], [4.631, 5.85, 21.834], [4.631, 9.73, 23.307], [8.13, 0.601, 21.834], [6.381, 4.435, 21.351], [-0.219, 5.802, 17.474], [2.743, 9.816, 19.161], [1.13, 9.731, 23.305], [2.729, 1.684, 15.021], [7.687, 6.412, 15.873], [2.882, 9.685, 21.35], [9.882, 3.186, 22.935], [1.503, 6.9, 18.076], [1.131, 5.851, 21.834], [1.13, 7.29, 23.359], [6.522, 1.144, 13.519], [4.713, 4.142, 13.355], [2.62, 3.017, 17.285], [7.535, 10.17, 13.859], [9.553, 6.041, 15.808], [6.883, 8.585, 13.305], [6.609, 0.977, 17.699], [9.715, 2.014, 13.57], [1.2, 3.153, 19.456], [6.004, 5.102, 17.586], [7.941, 8.354, 16.516], [1.668, 8.465, 10.59], [8.36, 3.479, 13.744], [2.298, 10.473, 15.412], [7.963, 3.056, 15.64], [9.989, 4.812, 14.428], [3.271, 7.092, 15.15], [3.258, 8.983, 14.609], [1.849, 8.895, 12.439], [4.569, 2.617, 12.454], [1.926, 7.474, 16.277], [4.304, 5.805, 14.224]]}, "run_times": ["melt and quench of 2 cells with the learned potential PET-MAD, 64 runs (165 atoms): 4,170 to 7,216 s each on 4 vCPUs (AMD EPYC).", "r²SCAN relaxation, 128 runs (165 atoms): 129 to 1,462 s each on 16 vCPUs (AMD EPYC, Intel Xeon).", "HSE06 single point, 4 runs (165 atoms): 573 to 1,313 s each on 16 vCPUs (AMD EPYC, Intel Xeon)."]}